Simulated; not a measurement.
{"formula": "C14H12MnNO3", "space_group": "P-1", "property": "refractive index and optical absorption", "method": {"name": "r²SCAN+rVV10 by independent particles, moved to HSE06's gap, without excitons, local fields, phonons or spin–orbit coupling", "program": "dft", "known_error": "In our tests on three crystals of molecules or rare-gas atoms the refractive index was 6 to 9% too high, partly because their relaxed cells are denser than the measured ones."}, "notes": ["The onsets rest on HSE06's gap, which is too narrow in such crystals, and leave out excitons, which lower a real edge and so take back much of that error, or reverse it. In our two tests, that gap lay 0.3 and 0.4 eV above the measured edge of absorption.", "Coordinates of k are in the reciprocal axes of the conventional cell.", "The remaining notes are on the crystal's structure and ground state.", "In a crystal of molecules, the gap in r²SCAN+rVV10 was typically 35 to 45% narrower than by G₀W₀ in our tests."], "values": {"refractive_index_at_long_wavelengths": 1.86, "electronic_permittivity": 3.46, "refractive_index_at_589_nm": 1.92, "refractive_index_at_589_nm_by_polarisation": {"at 13° from a": 1.87, "at 39° from b": 1.89, "at 36° from c": 2.01}, "birefringence_at_long_wavelengths": 0.134, "birefringence_at_589_nm": 0.142, "abbe_number": 18, "onset_of_direct_absorption_at_1_per_μm_eV": 3.88, "onset_above_band_gap_eV": 0.0, "onset_of_direct_absorption_at_10_per_μm_eV": 3.88, "direct_absorption_at_589_nm_per_μm": 0, "efficiency_of_an_ideal_solar_cell_0.5_μm_thick_by_direct_absorption_percent": 0.1}, "structure": {"cell": {"a": 6.826, "b": 7.001, "c": 13.076, "alpha": 80.15, "beta": 81.41, "gamma": 89.2}, "sites": [["N", "2i", 0.2221, 0.2237, 0.1569], ["H", "2i", 0.0156, 0.059, 0.3618], ["H", "2i", 0.0653, 0.6085, 0.143], ["H", "2i", 0.096, 0.9595, 0.1391], ["H", "2i", 0.1331, 0.3281, 0.0088], ["H", "2i", 0.1621, 0.1607, 0.7113], ["H", "2i", 0.214, 0.7918, 0.4603], ["H", "2i", 0.2286, 0.9462, 0.2477], ["H", "2i", 0.3069, 0.4766, 0.0487], ["H", "2i", 0.3233, 0.1816, 0.5279], ["H", "2i", 0.3478, 0.491, 0.4043], ["H", "2i", 0.3584, 0.9726, 0.1191], ["H", "2i", 0.3837, 0.256, 0.0075], ["Mn", "2i", 0.2403, 0.6775, 0.7547], ["C", "2i", 0.0023, 0.7917, 0.6727], ["C", "2i", 0.0233, 0.4996, 0.2116], ["C", "2i", 0.0931, 0.3039, 0.2268], ["C", "2i", 0.0837, 0.4658, 0.6901], ["C", "2i", 0.0999, 0.6467, 0.6182], ["C", "2i", 0.1694, 0.2969, 0.6569], ["C", "2i", 0.1998, 0.6554, 0.5144], ["C", "2i", 0.2253, 0.014, 0.1667], ["C", "2i", 0.2626, 0.3273, 0.0498], ["C", "2i", 0.2441, 0.7852, 0.8668], ["C", "2i", 0.2591, 0.3095, 0.5551], ["C", "2i", 0.2738, 0.4878, 0.484], ["C", "2i", 0.4134, 0.4987, 0.7933], ["C", "2i", 0.4283, 0.8377, 0.6809], ["O", "2i", 0.2498, 0.8553, 0.9406], ["O", "2i", 0.4492, 0.0573, 0.3674], ["O", "2i", 0.4744, 0.6211, 0.1849]], "relaxed_in": "r²SCAN+rVV10", "starting_structure": "a measured one from the Crystallography Open Database"}, "ground_state": {"method": "r²SCAN+rVV10", "program": "dft", "energy_above_hull_meV_per_atom": 242, "magnetic_order": "none"}, "notes_on_the_results": {"notes": ["Every transition is moved up by 0.89 eV, which makes the least direct gap 3.88 eV, as in HSE06. That is also its band gap, to within 0.02 eV.", "The transition across r²SCAN+rVV10's least direct gap, at a point near k = (0.2, −0.07, 0.49), is weak: its Kane energy 2|p|²/m is 0.38 eV, as a mean over polarisations. The first transition at that point whose mean Kane energy is 1 eV or more lies 1.38 eV higher. But absorption is strong just above that gap, so the transition across the least direct gap doesn't describe the edge.", "Some polarisation reaches 1 per μm at 3.88 eV, and at 4.16 eV all of them do, a spread of 0.29 eV. The first polarisation lies at 42° from c and the last at 39° from a, 84° apart.", "Up to 11 eV, the mean ε₂, smoothed by 0.1 eV, has peaks of 1.7 at 4.0 eV and 7.3 at 6.1 eV.", "The remaining notes are on the crystal's structure and ground state.", "Its volume ends 5% smaller than in the measured structure from which it began. The calculation leaves out thermal and zero-point expansion."]}, "run_times": {"this_property": ["HSE06 single point with band energies (62 atoms, 18 k-points, bands at 9 k-points): 55 s on 32 vCPUs (Intel Xeon).", "r²SCAN+rVV10 single point with independent-particle optics (62 atoms, 32 k-points, 265 bands, k·p interpolation between the k-points): 2.1 min on 16 vCPUs (Intel Xeon).", "r²SCAN+rVV10 single point with independent-particle optics (62 atoms, 32 k-points, 1 k-point for the optics, 97 empty bands): 52 s on 16 vCPUs (Intel Xeon).", "Together these used 77 vCPU-minutes."]}}